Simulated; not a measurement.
{"formula": "NbI5", "space_group": "P-1", "property": "the gap's shift by zero-point motion and by warming, and its slope", "method": {"name": "the gap with temperature, starting from the crystal as relaxed in r²SCAN+rVV10", "program": "VASP 6.6.1; our DFT code; the learned potential PET-OMAD", "settings": {"functional": "r2SCAN"}, "run_in": "r²SCAN", "in_general": "Second-order perturbation theory (Allen, Heine and Cardona, non-adiabatic) shifts the ground state's band edges by PBEsol's or r²SCAN's harmonic phonons, corrected for long polar waves. Thermal expansion comes from a learned potential, which relaxes the crystal itself, and its effect from the ground state's method. Anharmonicity, spin–orbit coupling and excitons are omitted. PBE's zero-point shifts mostly lie within 25% of measured ones (Miglio and others, 2020), and slopes are usually too gentle. A run that names no functional takes r²SCAN where the tool allows that for the crystal, and otherwise PBEsol. In our tests on 15 crystals, r²SCAN's zero-point shifts were 40% over measured ones at the median. PBEsol's shifts are ABINIT's or Quantum ESPRESSO 7.5's, with our own pseudopotentials. r²SCAN's are VASP's, from displaced supercells. Our scripts join the sums and work out α, the expansion, supercells' force constants and, outside ABINIT, the longest waves."}, "caution": "Some of these results are doubtful; see the notes after them.", "structure": {"cell": {"a": 7.031, "b": 7.623, "c": 10.353, "alpha": 108.98, "beta": 90.95, "gamma": 116.28}, "sites": [["Nb", "2i", 0.1069, 0.2231, 0.2236], ["I", "2i", 0.0759, 0.8129, 0.558], ["I", "2i", 0.1272, 0.6113, 0.85], ["I", "2i", 0.2479, 0.1897, 0.9542], ["I", "2i", 0.3167, 0.0052, 0.2507], ["I", "2i", 0.4606, 0.592, 0.3369]], "relaxed_in": "r²SCAN+rVV10", "starting_structure": "a measured one from the Crystallography Open Database"}, "values": {"zero-point_shift_of_the_gap_with_r²SCAN's_phonons_in_meV": null, "shift_of_the_gap_at_300_K_from_the_static_crystal's_with_r²SCAN's_phonons_in_meV": null, "change_of_the_gap_with_temperature_near_300_K_with_r²SCAN's_phonons_in_meV/K": null, "change_of_the_gap_with_temperature_near_300_K_at_a_fixed_lattice_with_r²SCAN's_phonons_in_meV/K": null, "zero-point_shift_of_the_gap_at_a_fixed_lattice_with_r²SCAN's_phonons_in_meV": null, "shift_of_the_gap_at_300_K_at_a_fixed_lattice_with_r²SCAN's_phonons_in_meV": null, "band_gap_at_300_K_with_r²SCAN's_phonons_in_eV": null, "Fröhlich_coupling_α_of_the_more_strongly_coupled_carrier_with_r²SCAN's_phonons": null}, "notes_on_the_results": {"notes": ["The gap with temperature, by the non-adiabatic theory of Allen, Heine and Cardona in VASP, with r²SCAN's electrons and harmonic phonons in the ground state's own cell: not settled. In r²SCAN a phonon branch is imaginary or nearly so between the wave vectors that were calculated. Either the crystal is close to a distortion or the interpolation fails, and harmonic averages can't be trusted. What was calculated follows, but may be far off, and counts as no value. Between the ground state's band edges this calculation has a gap of 0.89 eV.", "At a fixed lattice, zero-point motion moves the valence edge (at Γ) by +47 meV and the conduction edge (at a point near k = (0.33, 0.14, −0.34)) by −29, and so the gap by −76. At 300 K these are +134, −47 and −181 meV.", "For comparison, the long-range field of polar phonons alone would bind a hole by 28 meV (α = 1.4, with ⟨√m⟩² = 1.6 electron masses), and an electron by 29 meV (α = 1.4, with ⟨√m⟩² = 1.8 electron masses). That is Fröhlich's αħω, with ε∞ = 8.3, ε₀ = 12.3 and a mean polar phonon of 21 meV. The Born charges and ε∞ are by perturbation theory in our DFT code, with r²SCAN.", "The phonons' mean energy is 12 meV. The atoms' root mean square displacements along one axis at 0 and 300 K are, in pm: Nb 4.5 and 16.2; I 4.9 and 17.9.", "The thermal expansion is left out, since in the learned potential PET-OMAD, which relaxes the structure in place of DFT, some modes change so steeply with strain that the approximation fails by 300 K, as it does near a soft mode or in a very anharmonic crystal. Taken at face value it gives a mean linear coefficient of 68.2 × 10⁻⁶/K. Any expansion would have been doubtful here, as the learned potential that gives it has no dispersion, which layers, chains and molecules need.", "Without the expansion there are no totals. At a fixed lattice, the gap changes by −0.467 meV/K near 300 K. None of these shifts is settled.", "The phonons were calculated in one supercell, of 48 atoms and with one wave vector for its electrons, and interpolated to a mesh of 12×10×10, with a correction for longer polar waves. Halving that mesh moves the shifts at 0 and 300 K by 5 and 2 meV, and the slope by 0.01 meV/K. The sum's broadening, of 20 meV, makes the polar phonons' part of the slope a tenth or two too steep. The conduction edge's shift was taken 0.05 Å⁻¹ from it, at the nearest point that the sums' meshes hold, which makes it less sure. Some phonons come out imaginary or next to zero from the interpolation, and the imaginary ones are left out. Spin–orbit coupling is left out, which with I can change an edge and its shift.", "A second run, in a supercell of 96 atoms, didn't finish."]}, "run_times": {"this_calculation": ["Our DFT code, r²SCAN single point (12 atoms, 60 k-points): 8 s on 16 vCPUs (AMD EPYC).", "Our DFT code, r²SCAN DFPT permittivity and Born charges with their ground state (12 atoms, 60 k-points, further k-points of its own for the field's response): 3.1 min on 16 vCPUs (Intel Xeon).", "The learned potential PET-OMAD, relaxation, and quasi-harmonic phonons in supercells (12-atom unit cell): 2.5 min on 4 vCPUs (AMD EPYC).", "Our DFT code, r²SCAN+rVV10 single point with band energies, 4 runs (12 atoms, 60 k-points): from 8 s (bands at 1 k-point) to 28 s (bands at 37 k-points) on 16 vCPUs, summing to 58 s."]}}